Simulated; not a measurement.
{"formula": "MgPd2", "space_group": "I4/mmm", "property": "plasma frequency and Fermi velocity", "method": {"name": "r²SCAN", "program": "The DFT code and BoltzTraP2 26.3.1", "known_error": "In our tests on 28 metals, its plasma frequencies missed the measured ones by 13% in the median and were mostly too high, most of all in the magnets Fe and FeSn, at 1.7 and 2.6 times the measured."}, "notes": ["BoltzTraP2 interpolated the bands from 387 irreducible k-points. The sums over the Fermi surface are at 300 K, without spin–orbit coupling. The plasma frequency is Drude's, unscreened. All electrons are taken to have one mean free path λ, which isn't calculated. Correlations that make electrons heavier are left out."], "caution": "The crystal's structure or ground state is in some doubt; see the notes after the results.", "values": {"plasma_frequency_eV": 6.71, "rms_fermi_velocity_1e5_m_per_s": 9.34, "resistivity_times_mean_free_path_1e-16_ohm_m2": 10.2, "lowest_plasma_frequency_eV": 6.68, "highest_plasma_frequency_eV": 6.73, "resistivity_times_mean_free_path_along_best_axis_1e-16_ohm_m2": 10.2, "resistivity_times_mean_free_path_along_worst_axis_1e-16_ohm_m2": 10.4}, "structure": {"cell": {"a": 2.991, "c": 10.255}, "sites": [["Mg", "2a", 0, 0, 0], ["Pd", "4e", 0, 0, 0.3398]], "relaxed_in": "r²SCAN", "starting_structure": "a calculated one from the Alexandria database"}, "ground_state": {"method": "r²SCAN", "program": "dft", "energy_above_hull_meV_per_atom": 60, "magnetic_order": "none"}, "notes_on_the_results": {"notes": ["The plasma frequency is 6.73 eV in the ab plane and 6.68 along c, with a root mean square of 6.71. On their own k-mesh, these sums have 0.30 states per eV and atom at the Fermi level.", "The resistivity times λ is 10.2 × 10⁻¹⁶ Ω m² in the ab plane and 10.4 along c, with a harmonic mean of 10.2.", "The remaining notes are on the crystal's structure and ground state.", "The crystal lies 60 meV per atom above another structure of this formula, one from the Materials Project in space group Pnma."]}, "run_times": {"this_property": ["r²SCAN single point with band energies, 3 runs (3 atoms, 972 k-points): from 7 s (bands at 161 k-points) to 12 s (bands at 320 k-points) on 4 vCPUs (Intel Xeon), summing to 31 s.", "BoltzTraP2, band interpolation and Boltzmann transport, 2 runs (3 atoms, 4 bands): 17 s (161 irreducible k-points) and 20 s (387 irreducible k-points) on 4 vCPUs (AMD EPYC).", "Together these used 4.5 vCPU-minutes."]}}